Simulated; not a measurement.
{"formula": "Ag3Bi3AlS8", "space_group": "R-3m", "property": "electric field gradients and quadrupole couplings", "method": {"name": "r²SCAN", "program": "dft", "known_error": "In our tests on 74 crystals, 83 quadrupole couplings of various elements lay typically 10% from the measured ones, and within 25% four times in five, though small ones can be far off."}, "notes": ["The gradients are for atoms at rest. Vzz is the tensor's principal value of largest size. A coupling is the size of eQVzz/h, for the isotope's tabulated quadrupole moment Q (Stone, IAEA, INDC(NDS)-0833, 2021, and for Bi arXiv:2503.19488). A site's number counts its element's sites in the structure's order. The gradients are calculated with harder PAW data than usual, which can change the gradients at elements other than Bi by about a tenth.", "Spin–orbit coupling is left out, which can move the gradients at and beside Bi. In our tests it moved some heavy elements' by next to nothing, and Bi's in Bi₂Se₃ by over half."], "caution": "Some of these results are doubtful; see the notes after them.", "values": {"sites": {"Ag": {"Vzz_1e21_V_per_m2": -1.03, "asymmetry": 0.11}, "Bi": {"Vzz_1e21_V_per_m2": 5.79, "asymmetry": 0.57, "Vzz_axis": "at 38° to its shortest bond (to S)", "isotope": "209Bi", "quadrupole_coupling_size_MHz": 59.1, "highest_NQR_line_MHz": 9.59}, "Al": {"Vzz_1e21_V_per_m2": -0.15, "asymmetry": 0.0, "isotope": "27Al", "quadrupole_coupling_size_MHz": 0.538, "highest_NQR_line_MHz": 0.161}, "S1": {"Vzz_1e21_V_per_m2": 0.54, "asymmetry": 0.0, "isotope": "33S", "quadrupole_coupling_size_MHz": 0.913, "highest_NQR_line_MHz": 0.457}, "S2": {"Vzz_1e21_V_per_m2": -6.0, "asymmetry": 0.22, "isotope": "33S", "quadrupole_coupling_size_MHz": 10.1, "highest_NQR_line_MHz": 5.07}}}, "structure": {"cell": {"a": 7.823, "c": 18.913}, "sites": [["Ag", "9d", 0.5, 0, 0.5], ["Bi", "9e", 0.5, 0, 0], ["Al", "3a", 0, 0, 0], ["S", "6c", 0, 0, 0.2467], ["S", "18h", 0.1474, 0.8526, 0.0778]], "relaxed_in": "r²SCAN", "starting_structure": "a calculated one from the Alexandria database"}, "ground_state": {"method": "r²SCAN", "program": "dft", "energy_above_hull_meV_per_atom": 58, "magnetic_order": "none"}, "notes_on_the_results": {"notes": ["By Löwdin's projections, Bi's p orbital along the axis of Vzz holds 0.72 electrons, and the two across it 0.74 each on average. These counts move charge from anions to cations, so they compare only between sites with like neighbours, and to about 0.03 electron. In our tests an imbalance of under 0.2 electron followed the gradient poorly.", "At Ag, Al, S1 and S2, a coarser mesh of k-points may change the gradient by up to a quarter, or by 0.04 × 10²¹ V/m² where it is small.", "The remaining notes are on the crystal's structure and ground state.", "The ground state's Fermi level lies about 0.4 eV below a gap of about 1.0 eV, with 1 hole between them for every 15 atoms."]}, "run_times": {"this_property": ["r²SCAN single point with electric field gradients, 2 runs (15 atoms, 800 eV cutoff): 17 s (7×7×7 k-mesh) and 27 s (8×8×8 k-mesh) on 16 vCPUs (AMD EPYC).", "r²SCAN single point (15 atoms, 7×7×7 k-mesh): 9 s on 16 vCPUs (AMD EPYC).", "Together these used 14 vCPU-minutes."]}}